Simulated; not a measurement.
{"formula": "Na3FeH7", "space_group": "P4_2/mnm", "property": "Mössbauer parameters", "of": {"nucleus": "57Fe"}, "method": {"name": "r²SCAN", "program": "dft", "known_error": "In our tests its isomer shifts missed 37 measured ones by 0.07 mm/s on average, and its splittings were typically a quarter off, but far more in FeSi, FeP and FeSe and where d orbitals are nearly degenerate."}, "notes": ["The parameters are for atoms at rest. Velocities are for the γ ray of 14.41 keV. The splitting has the sign of eQVzz, for the excited level's tabulated quadrupole moment Q of +160 mb (Stone, IAEA, INDC(NDS)-0833, 2021).", "The isomer shift is against α-iron, at room temperature, from the density at the nucleus by a straight line that is fitted to the measured shifts of 37 sites.", "The remaining notes are on the crystal's structure and ground state.", "The gap in r²SCAN is typically 20 to 30% too narrow, by our tests."], "caution": "The crystal's structure or ground state is in some doubt; see the notes after the results.", "structure": {"cell": {"a": 9.223, "c": 5.059}, "sites": [["Na", "4f", 0.1155, 0.1155, 0], ["Na", "8i", 0.2001, 0.4664, 0], ["Fe", "4g", 0.2013, 0.7987, 0], ["H", "4g", 0.3182, 0.6818, 0], ["H", "8i", 0.0722, 0.6803, 0], ["H", "8j", 0.259, 0.259, 0.2206], ["H", "8j", 0.3907, 0.3907, 0.3087]], "relaxed_in": "r²SCAN", "starting_structure": "a calculated one from the Open Quantum Materials Database"}, "values": {"sites": {"Fe": {"isomer_shift_mm_per_s": -0.1, "quadrupole_splitting_mm_per_s": -1.17, "Vzz_1e21_V_per_m2": -6.97, "asymmetry": 0.23, "Vzz_axis": "at right angles to c (towards a neighbouring H)"}}}, "ground_state": {"method": "r²SCAN", "program": "dft", "energy_above_hull_meV_per_atom": 0, "magnetic_order": "none"}, "notes_on_the_results": {"notes": ["By Löwdin's projections, Fe's d orbitals hold 7.15 electrons, and dxy + dx²−y² − (dxz + dyz)/2 − dz² is −0.41, with z along the axis of Vzz. These counts move charge from anions to cations, so they compare only between sites with like neighbours, and to about 0.03 electron. A positive imbalance makes Vzz more positive, but uneven p orbitals, which aren't counted, often outweigh it.", "The remaining notes are on the crystal's structure and ground state.", "Learned potentials relaxed some other structures of this formula and put them higher, and DFT didn't calculate them, so one may still be lower."]}, "run_times": {"this_property": ["r²SCAN single point with electric field gradients (44 atoms, 80 k-points): 5 s on 16 vCPUs (AMD EPYC).", "r²SCAN single point (44 atoms, 80 k-points): 15 s on 16 vCPUs (Intel Xeon).", "Together these used 5.3 vCPU-minutes."]}}